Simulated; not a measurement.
{"material": "amorphous Al₅₉Sc₄₁ oxynitride with 8% N", "family": "amorphous high-κ oxides", "design": {"base": "Al", "second": "Sc", "second_percent": 41, "third": null, "third_percent": 0, "fourth": null, "fourth_percent": 0, "nitrogen": 8}, "nominal_atomic_percent": {"Al": 24.16, "N": 4.72, "O": 54.33, "Sc": 16.79}, "method": "One cell of this glass, which learned potentials quenched from the melt and DFT then relaxed. One cell's values scatter about the glass's. Springs kept the hot anions from pairing. So fast a quench leaves more disorder than a real glass has, and the composition may really crystallise or unmix. VASP then calculated the cells in r²SCAN+rVV10 at one k-point, without spin. A cell counts as relaxed if no force is over 0.15 eV/Å. A learned potential proposes how the ions follow a strain or a field, and directions in which it slides are pinned. That can leave one cell's modulus a fifth too high. The moduli are Voigt's averages, an upper bound. Neighbours are counted within 1.32 times the cation's usual distance to its three nearest anions, and their means are over the cations. The mean bond length averages each kind of bond's median. The formation energy is from the elements' crystals and molecules, whose runs had their own cutoff and k-meshes, with no correction. The electrons' responses are plain r²SCAN's. The spectrum is of independent electrons on a finer mesh, with the empty bands raised by HSE06's shift. Tauc's line is fitted where α is 30,000 to 200,000 per cm, and no gap is given where it ends well below the cells' lowest transitions. The index is at 633 nm, from ε∞ in a finite field, with that spectrum's dispersion.", "check_against_measurements": {"summary": "Against measurements on dense films and bulk glasses of oxides and oxynitrides, this method's mean error, and its root-mean-square error in a change, were: density 1% low and 5% (45 cases); Young's modulus 18% low and 21% (29 cases); index 1% high and 3% (34 cases); dielectric constant κ 3% low and 37% (76 cases); Tauc gap 13% low and 23% (31 cases, and 1 with no value). Over amorphous materials of all sorts, they were 1% high and 2% for 50 bond lengths, and 1% high and 13% for 53 coordination numbers. No formation energy or thermal conductivity was compared.", "properties": {"density": {"bar": "met", "least_change_taken_as_resolved": "12%"}, "Young's modulus": {"bar": "missed, with an error in a change of 21% (23% among films), against a bar of 11% and 64% for predicting no change", "least_change_taken_as_resolved": "26%"}, "refractive index": {"bar": "missed, with an error in a change of 4.1% among films, against a bar of 3.5% and 19% for predicting no change", "least_change_taken_as_resolved": "7%"}, "dielectric constant κ": {"bar": "missed, with an error in a change of 37% (45% among films), against a bar of 15% and 90% for predicting no change", "least_change_taken_as_resolved": "57%"}, "Tauc gap": {"bar": "missed, with an error in a change of 23%, against a bar of 9% and 39% for predicting no change", "least_change_taken_as_resolved": "26%"}, "mean bond length": {"bar": "missed, with an error in a change of 2.7% among films, against a bar of 2% and 22% for predicting no change", "least_change_taken_as_resolved": "4%"}, "mean coordination number": {"bar": "missed, with an error in a change of 13% (15% among films), against a bar of 10% and 69% for predicting no change", "least_change_taken_as_resolved": "17%"}}}, "atoms_in_the_cell": {"Al": 24, "N": 4, "O": 54, "Sc": 16}, "density_g_per_cm3": 3.515, "youngs_modulus_gpa": 141.197, "mean_coordination": 5.075, "mean_bond_length_angstrom": 1.955, "formation_energy_ev_per_atom": -3.317, "static_dielectric_constant": 13.623, "refractive_index": 1.909, "tauc_gap_ev": 5.399, "bulk_modulus_gpa": 111.309, "shear_modulus_gpa": 54.788, "electronic_dielectric_constant": 3.551, "hse06_gap_between_levels_at_gamma_ev": 5.383, "failures": [], "structure_from_the_learned_potential": {"cubic_cell_side_angstrom": 10.264, "positions_angstrom": {"Al": [[9.915, 6.964, 9.02], [1.363, 2.039, 0.667], [1.493, 7.434, 3.551], [3.898, 6.05, 8.48], [5.23, 0.883, 3.191], [5.691, 0.817, 6.269], [2.289, 6.865, 0.713], [7.954, 6.545, 0.734], [0.129, 9.025, 0.866], [0.283, 3.809, 4.97], [4.36, 8.903, 7.625], [6.426, 0.573, 9.177], [5.174, 8.079, 0.326], [4.024, 6.105, 5.367], [9.308, 1.616, 2.32], [6.082, 3.757, 9.381], [3.577, 1.677, 8.485], [9.543, 1.02, 9.277], [9.357, 3.908, 10.08], [2.863, 9.497, 5.57], [8.386, 1.363, 5.145], [0.969, 1.42, 6.6], [7.826, 9.38, 1.059], [4.219, 8.307, 3.03]], "N": [[0.818, 1.94, 2.417], [0.983, 7.822, 10.051], [2.131, 0.835, 5.325], [3.792, 7.683, 1.42]], "O": [[8.753, 2.323, 0.767], [7.544, 7.86, 6.666], [6.066, 1.927, 2.09], [2.877, 2.42, 9.997], [8.144, 6.922, 9.267], [4.861, 6.909, 3.95], [4.495, 4.428, 5.417], [1.517, 6.29, 2.209], [4.978, 7.024, 6.599], [6.66, 4.771, 3.404], [8.506, 0.038, 2.378], [6.276, 6.89, 1.036], [10.08, 5.022, 6.173], [7.463, 5.076, 6.171], [7.741, 4.01, 8.934], [8.549, 4.96, 1.051], [10.204, 7.911, 7.55], [4.616, 1.981, 7.099], [2.912, 5.581, 9.901], [3.563, 4.192, 2.248], [7.982, 0.865, 8.419], [4.579, 9.582, 5.874], [9.835, 4.599, 3.584], [2.531, 8.408, 6.934], [9.917, 2.403, 5.871], [0.726, 9.032, 2.564], [8.776, 7.916, 1.521], [5.442, 2.048, 9.521], [10.018, 2.716, 8.773], [5.804, 4.171, 0.816], [3.312, 10.185, 8.561], [5.183, 1.798, 4.707], [3.627, 1.058, 2.408], [5.826, 9.946, 7.834], [9.034, 9.696, 10.094], [0.034, 7.358, 4.6], [2.58, 5.549, 7.397], [4.59, 7.683, 8.961], [6.256, 9.58, 0.262], [9.505, 10.169, 5.207], [5.308, 5.004, 8.438], [7.124, 0.007, 5.506], [0.884, 0.464, 0.009], [5.532, 9.427, 3.295], [2.382, 6.452, 4.837], [0.858, 3.782, 0.542], [0.186, 0.311, 7.748], [8.304, 2.303, 3.632], [7.369, 2.419, 6.23], [1.919, 3.621, 4.517], [2.159, 2.53, 7.467], [10.204, 5.238, 8.898], [2.758, 8.785, 3.936], [7.697, 7.544, 4.006]], "Sc": [[6.239, 8.307, 5.13], [3.365, 2.683, 5.585], [1.488, 9.236, 8.565], [8.658, 9.45, 7.019], [8.682, 5.918, 4.618], [6.274, 3.702, 5.072], [1.672, 4.169, 8.861], [1.139, 6.619, 6.402], [6.815, 6.312, 7.656], [1.9, 0.504, 3.276], [9.167, 8.84, 3.694], [8.733, 3.631, 7.252], [7.392, 3.505, 2.044], [1.485, 4.251, 2.555], [5.048, 5.612, 2.213], [4.375, 2.66, 1.224]]}}, "structure_relaxed_by_dft": {"cubic_cell_side_angstrom": 10.261, "positions_angstrom": {"Al": [[9.898, 6.984, 9.042], [1.349, 2.046, 0.675], [1.506, 7.429, 3.591], [3.887, 6.014, 8.578], [5.241, 0.871, 3.159], [5.731, 0.833, 6.232], [2.268, 6.877, 0.741], [7.914, 6.544, 0.735], [0.114, 9.043, 0.863], [0.282, 3.858, 5.052], [4.401, 8.884, 7.583], [6.433, 0.573, 9.136], [5.16, 8.09, 0.299], [4.069, 6.124, 5.329], [9.305, 1.631, 2.324], [6.062, 3.74, 9.352], [3.578, 1.678, 8.462], [9.537, 1.045, 9.284], [9.353, 3.93, 10.101], [2.876, 9.497, 5.563], [8.379, 1.353, 5.12], [0.958, 1.42, 6.578], [7.808, 9.398, 1.053], [4.218, 8.317, 2.995]], "N": [[0.821, 1.952, 2.438], [0.981, 7.833, 10.056], [2.124, 0.831, 5.306], [3.75, 7.766, 1.375]], "O": [[8.777, 2.317, 0.752], [7.668, 7.777, 6.556], [6.069, 1.875, 2.016], [2.849, 2.412, 9.97], [8.115, 6.927, 9.251], [4.855, 6.904, 3.89], [4.489, 4.439, 5.443], [1.538, 6.288, 2.251], [5.059, 7.085, 6.515], [6.503, 4.692, 3.346], [8.526, 0.043, 2.371], [6.226, 6.865, 1.002], [10.108, 5.035, 6.296], [7.458, 5.014, 6.194], [7.736, 3.972, 8.962], [8.503, 4.954, 1.068], [10.216, 7.939, 7.58], [4.62, 1.96, 7.069], [2.926, 5.558, 9.992], [3.529, 4.127, 2.254], [7.989, 0.944, 8.397], [4.588, 9.609, 5.85], [9.812, 4.674, 3.694], [2.558, 8.405, 6.931], [9.887, 2.41, 5.873], [0.718, 9.009, 2.563], [8.748, 7.925, 1.49], [5.411, 2.031, 9.474], [10.047, 2.742, 8.784], [5.75, 4.142, 0.781], [3.362, 10.174, 8.54], [5.187, 1.803, 4.667], [3.627, 1.031, 2.4], [5.908, 9.891, 7.785], [9.012, 9.719, 10.074], [0.068, 7.413, 4.666], [2.573, 5.569, 7.487], [4.606, 7.654, 8.92], [6.25, 9.578, 0.228], [9.512, 10.176, 5.218], [5.31, 5.006, 8.416], [7.133, 10.238, 5.444], [0.882, 0.46, 0.03], [5.552, 9.415, 3.261], [2.403, 6.443, 4.869], [0.853, 3.786, 0.585], [0.198, 0.326, 7.755], [8.281, 2.317, 3.618], [7.31, 2.346, 6.215], [1.9, 3.632, 4.565], [2.162, 2.523, 7.445], [10.197, 5.264, 9.002], [2.768, 8.769, 3.936], [7.713, 7.515, 3.959]], "Sc": [[6.251, 8.309, 5.079], [3.369, 2.679, 5.572], [1.516, 9.256, 8.579], [8.679, 9.435, 7.02], [8.724, 6.006, 4.782], [6.252, 3.695, 5.056], [1.641, 4.165, 8.877], [1.192, 6.649, 6.451], [6.81, 6.337, 7.626], [1.895, 0.479, 3.256], [9.167, 8.839, 3.689], [8.671, 3.545, 7.272], [7.344, 3.483, 2.02], [1.474, 4.242, 2.602], [4.991, 5.565, 2.168], [4.349, 2.617, 1.196]]}}, "run_times": ["melt and quench on the learned potential PET-MAD-S 1.6 (with VASP's single points, to correct its pressure), 6 runs (98 to 100 atoms): 3,617 to 15,554 s each on 4 vCPUs (AMD EPYC, Intel Xeon).", "r²SCAN+rVV10 relaxation in VASP, 6 runs (98 to 100 atoms): 293 to 746 s each on 16 vCPUs (AMD EPYC, Intel Xeon).", "r²SCAN response to a field in VASP, 4 runs (98 to 100 atoms): 1,163 to 2,243 s each on 16 vCPUs (AMD EPYC, Intel Xeon).", "r²SCAN+rVV10 force constants in VASP, 4 runs (98 to 100 atoms): 556 to 1,185 s each on 16 vCPUs (AMD EPYC, Intel Xeon).", "r²SCAN+rVV10 elastic constants in VASP, 6 runs (98 to 100 atoms): 806 to 2,396 s each on 16 vCPUs (AMD EPYC, Intel Xeon).", "HSE06 levels in VASP, 4 runs (98 to 100 atoms): 118 to 277 s each on 16 vCPUs (AMD EPYC, Intel Xeon).", "r²SCAN optical spectrum in VASP, 4 runs (98 to 100 atoms): 674 to 875 s each on 16 vCPUs (AMD EPYC, Intel Xeon)."]}